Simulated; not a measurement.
{"formula": "Ca2Mn9O13", "space_group": "P-1", "property": "orbital make-up of the electronic states", "method": {"name": "r²SCAN+U (U = 1.7 eV on Mn), with Löwdin's projections of the states", "program": "our DFT code", "known_error": "In our tests on eleven compounds of Cr to Ni, VASP's U, which acts on other orbitals than our DFT code's, gave the d states 1 to 9 points more of the valence edge, in one made the lowest empty state another band's, and moved the d states' centre up by up to 0.4 eV and the anion's p down by up to 0.6 in the five where those were compared, while another choice of orbitals often changes a share by 10 to 60% of itself."}, "notes": ["Our DFT code projects the states on free atoms' orbitals, made orthogonal by Löwdin's method, and our own script averages over energy, so counts and shares are approximate.", "A shell's centre is the mean energy of the middle 80% of its filled states, over all its element's atoms, and its marks are the means around their 10% and 90% points. Its count includes its share of the bonds, so a formally empty shell has one too.", "What a shell has below the lowest energy that is counted, as in the 2s bands of N, O and F, is left out, so its count can be short.", "Energies are from the Fermi level, and states are counted down to −12 eV. A shell may have gaps between its marks, so its centre is a mean and needn't be a level. Weight in a distant band can pull a mark far out, and the centre too.", "The U lowers the filled states of the shell that it acts on and raises the empty ones, so these figures depend on its size.", "Densities of states are of both spins, and are converged to about 5%, except beside narrow peaks and in dips. Those at the Fermi level are averaged over about 0.1 eV, so beside a steep edge they take in its tail.", "The rest of the states lies in shells that aren't named, such as most elements' outer s, or in no orbital, as between the atoms. Most metals' empty p shells aren't projected on, so their neighbours' counts and shares take in part of that weight.", "The empty d shell of Ca is projected on for the shares, and not for the counts.", "The d shell of Ca is wide enough to take in part of the neighbours' states, so its weight at the Fermi level can be too high.", "The remaining notes are on the crystal's structure and ground state.", "r²SCAN+U can choose the wrong magnetic order, or give one to a crystal that really has none.", "With a U, an order of the d orbitals can distort a crystal far more than it really does."], "caution": "The crystal's structure or ground state is in some doubt; see the notes after the results.", "structure": {"cell": {"a": 3.124, "b": 5.254, "c": 16.964, "alpha": 98.11, "beta": 91.27, "gamma": 102.93}, "sites": [["Ca", "2i", 0.2137, 0.5509, 0.2711], ["Mn", "1a", 0, 0, 0], ["Mn", "2i", 0.1611, 0.2995, 0.5402], ["Mn", "2i", 0.2858, 0.5084, 0.9196], ["Mn", "2i", 0.452, 0.011, 0.1695], ["Mn", "2i", 0.4905, 0.8875, 0.6229], ["O", "1f", 0.5, 0, 0.5], ["O", "2i", 0.0468, 0.2457, 0.1131], ["O", "2i", 0.1415, 0.1785, 0.6418], ["O", "2i", 0.1761, 0.2733, 0.8232], ["O", "2i", 0.1822, 0.4064, 0.4315], ["O", "2i", 0.3925, 0.7236, 0.0291], ["O", "2i", 0.4168, 0.764, 0.7254]], "relaxed_in": "r²SCAN+U (U = 1.7 eV on Mn)", "starting_structure": "a calculated one from the Materials Project"}, "values": {"filled_shells": {"Mn 3d": {"electrons_per_atom": 5.1, "centre_eV": -4.06, "lower_mark_eV": -6.5, "upper_mark_eV": -1.5}, "O 2p": {"electrons_per_atom": 5.2, "centre_eV": -4.45, "lower_mark_eV": -6.7, "upper_mark_eV": -2.0}}, "states_at_the_fermi_level_per_eV_per_atom": 0.11, "mean_states_per_eV_per_atom_in_ranges_from_the_fermi_level": {"−1.5 to 0 eV": 0.25, "−0.3 to 0 eV": 0.11, "0 to 0.3 eV": 0.14, "0 to 1.5 eV": 0.11}, "shares_at_the_fermi_level_percent": {"Mn 3d": 50, "O 2p": 43, "Ca 3d": 1, "the rest": 6}, "states_at_the_fermi_level_per_eV_per_atom_of_its_element": {"Ca 3d": 0.019, "Mn 3d": 0.15, "O 2p": 0.091}}, "ground_state": {"method": "r²SCAN+U", "program": "our DFT code", "energy_above_hull_meV_per_atom": 40, "magnetic_order": "antiferromagnetic", "kind_of_order_is_decided_in_this_method": false}, "notes_on_the_results": {"notes": ["Within 1.5 eV of the Fermi level the density of states, per eV and atom and averaged over about 0.1 eV, is highest (0.44) at −1.25 eV. Within 1.5 eV of the Fermi level it is lowest (0.000) at the upper end of that range.", "The remaining notes are on the crystal's structure and ground state.", "The crystal's relaxation began in space group C2/m with 24 atoms in the primitive cell, and didn't keep that symmetry.", "The electrons with a U may settle in several states, and this is the lowest that a search found in this cell.", "The crystal comes out as a metal with its U, which suits insulators: a U favours moments, and an order of charges or orbitals that would open a gap can be missed."]}, "run_times": {"this_property": ["Our DFT code, r²SCAN+U single point with density of states, 2 runs (48 atoms, 126 k-points, 624-point k-mesh for the density of states, spin-polarised): 14 to 18 min each on 16 vCPUs (AMD EPYC).", "Of these, the runs added for the analysis of the shells (methods run: r²SCAN+U) used 3.8 vCPU-hours.", "Of these, the runs added for the analysis of the Fermi level (methods run: r²SCAN+U) used 4.7 vCPU-hours.", "A calculation may also rest on runs that weren't added for it."]}}